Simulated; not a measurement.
{"series": "P atoms through sheets with two chalcogen vacancies, one in each face and as close as they can be", "what_changes": "the sheet", "about": "These values are gathered from the members' own records, and the series may have further members that aren't given here. A pair of members is compared in the methods that have both. The methods disagree on it if two put it in opposite orders, each by more than any stated margin, and it's otherwise too close to tell if one is within that margin. Signs are counted likewise. A percentage is null where the mean size is within the margin. Agreement between methods doesn't show that they're right.", "quantities": [{"quantity": "the barrier for one neutral atom to pass through, from where it lands on the upper face (0 where it falls into the opening; a low one can hide a deep trap, as it leaves out the energy to get away), in eV", "methods_and_checks": ["Plane-wave PAW DFT in VASP 6.6.1, on a neutral, free-standing sheet. r²SCAN+rVV10 (in TaS₂ and NbS₂, rev-vdW-DF2) relaxed the minima and paths, which the learned potential PET-MAD-S 1.6 proposed, and the other functionals are single points at its structures. Energies are static, with no zero-point terms. This kind missed its only measured barrier: r²SCAN+rVV10 gives 4.2 eV for H through flat graphene, four times the 1.0 eV that one lab infers for it (Sun et al., arXiv:1912.09220), perhaps of another process. H's binding to graphene is within 3% of a value inferred from its lifetime on graphite, and Si's bond in graphene's vacancy within 4% of its imaged length. Six of seven observed sites or moments are right. The exception is H on h-BN, which is seen on B in a thin film, and here rests unbonded. Nothing is checked for the chalcogenides, or for a barrier at a defect. The search can miss a lower path or minimum. Two random cases that were searched again, harder and from another seed, gave the same within 1 meV, which is too few to say how often. The cell's size is still untested for atoms. The other functionals are at the main one's lattice constant, so part of their spread is strain. In graphene and h-BN, RPBE gains about 0.8 eV for each Å by which the sheet's bonds lengthen in all, which can be most of a low barrier, and rev-vdW-DF2 a third of that. "], "members": [{"member": "monolayer 1H-MoS₂", "note": "In r²SCAN+rVV10 the top lies 2.5 eV under the free atom, so the barrier and any rate are only those of moving between two bound sites, and not of getting free. In r²SCAN+rVV10 the opening holds the atom 3.8 eV more tightly than the perfect sheet's face does, so getting away costs more than passing.", "r²SCAN+rVV10": 2.1, "HSE06+D3(BJ)": 1.93, "rev-vdW-DF2": 2.14, "RPBE+D3(0)": 2.14}, {"member": "monolayer 1H-WSe₂", "note": "In r²SCAN+rVV10 the top lies 3.4 eV under the free atom, so the barrier and any rate are only those of moving between two bound sites, and not of getting free. From above the atom first stopped at a height of 1.7 Å, but a way with no hump of over 0.1 eV leads on from there to a minimum that is 0.28 eV lower, in r²SCAN+rVV10 on the quicker settings. So that minimum is taken as the landing. In r²SCAN+rVV10 the opening holds the atom 4.2 eV more tightly than the perfect sheet's face does, so getting away costs more than passing.", "r²SCAN+rVV10": 1.25, "HSE06+D3(BJ)": 1.23, "rev-vdW-DF2": 1.35, "RPBE+D3(0)": 1.33}, {"member": "monolayer 1H-WS₂", "note": "In r²SCAN+rVV10 the top lies 2.0 eV under the free atom, so the barrier and any rate are only those of moving between two bound sites, and not of getting free. In r²SCAN+rVV10 the opening holds the atom 3.8 eV more tightly than the perfect sheet's face does, so getting away costs more than passing.", "r²SCAN+rVV10": 2.42, "HSE06+D3(BJ)": 2.36, "rev-vdW-DF2": 2.49, "RPBE+D3(0)": 2.48}], "agreement": {"margin": 0.1, "all methods": {"on_each_member's_sign": {"agree": 3, "disagree": 0}, "on_each_pair's_order": {"agree": 3, "disagree": 0}}, "HSE06+D3(BJ) against r²SCAN+rVV10": {"on_each_member's_sign": {"agree": 3, "disagree": 0}, "on_each_pair's_order": {"agree": 3, "disagree": 0}, "mean_difference": -0.0833, "mean_absolute_difference_as_percent_of_the_mean_size": 4.3, "mean_absolute_difference_in_changes_between_members_as_percent_of_their_mean_size": 12.8}, "rev-vdW-DF2 against r²SCAN+rVV10": {"on_each_member's_sign": {"agree": 3, "disagree": 0}, "on_each_pair's_order": {"agree": 3, "disagree": 0}, "mean_difference": 0.07, "mean_absolute_difference_as_percent_of_the_mean_size": 3.6, "mean_absolute_difference_in_changes_between_members_as_percent_of_their_mean_size": 5.1}, "RPBE+D3(0) against r²SCAN+rVV10": {"on_each_member's_sign": {"agree": 3, "disagree": 0}, "on_each_pair's_order": {"agree": 3, "disagree": 0}, "mean_difference": 0.06, "mean_absolute_difference_as_percent_of_the_mean_size": 3.1, "mean_absolute_difference_in_changes_between_members_as_percent_of_their_mean_size": 3.4}}}, {"quantity": "the atom's binding energy in the deepest minimum that was found at the opening with the sheet's atoms in their places, from the free atom (positive where it binds), in eV", "methods_and_checks": ["Plane-wave PAW DFT in VASP 6.6.1, on a neutral, free-standing sheet. r²SCAN+rVV10 (in TaS₂ and NbS₂, rev-vdW-DF2) relaxed the minima and paths, which the learned potential PET-MAD-S 1.6 proposed, and the other functionals are single points at its structures. Energies are static, with no zero-point terms. This kind missed its only measured barrier: r²SCAN+rVV10 gives 4.2 eV for H through flat graphene, four times the 1.0 eV that one lab infers for it (Sun et al., arXiv:1912.09220), perhaps of another process. H's binding to graphene is within 3% of a value inferred from its lifetime on graphite, and Si's bond in graphene's vacancy within 4% of its imaged length. Six of seven observed sites or moments are right. The exception is H on h-BN, which is seen on B in a thin film, and here rests unbonded. Nothing is checked for the chalcogenides, or for a barrier at a defect. The search can miss a lower path or minimum. Two random cases that were searched again, harder and from another seed, gave the same within 1 meV, which is too few to say how often. The cell's size is still untested for atoms. The other functionals are at the main one's lattice constant, so part of their spread is strain. In graphene and h-BN, RPBE gains about 0.8 eV for each Å by which the sheet's bonds lengthen in all, which can be most of a low barrier, and rev-vdW-DF2 a third of that. "], "members": [{"member": "monolayer 1H-MoS₂", "r²SCAN+rVV10": 4.58, "HSE06+D3(BJ)": 5.23, "rev-vdW-DF2": 4.64, "RPBE+D3(0)": 4.31}, {"member": "monolayer 1H-WSe₂", "r²SCAN+rVV10": 4.62, "HSE06+D3(BJ)": 5.2, "rev-vdW-DF2": 4.61, "RPBE+D3(0)": 4.32}, {"member": "monolayer 1H-WS₂", "r²SCAN+rVV10": 4.42, "HSE06+D3(BJ)": 5.0, "rev-vdW-DF2": 4.45, "RPBE+D3(0)": 4.2}], "agreement": {"margin": 0.1, "all methods": {"on_each_member's_sign": {"agree": 3, "disagree": 0}, "on_each_pair's_order": {"agree": 2, "disagree": 0, "too_close_to_tell": 1}}, "HSE06+D3(BJ) against r²SCAN+rVV10": {"on_each_member's_sign": {"agree": 3, "disagree": 0}, "on_each_pair's_order": {"agree": 2, "disagree": 0, "too_close_to_tell": 1}, "mean_difference": 0.603, "mean_absolute_difference_as_percent_of_the_mean_size": 13.3, "mean_absolute_difference_in_changes_between_members_as_percent_of_their_mean_size": 35.0}, "rev-vdW-DF2 against r²SCAN+rVV10": {"on_each_member's_sign": {"agree": 3, "disagree": 0}, "on_each_pair's_order": {"agree": 2, "disagree": 0, "too_close_to_tell": 1}, "mean_difference": 0.0267, "mean_absolute_difference_as_percent_of_the_mean_size": 0.7, "mean_absolute_difference_in_changes_between_members_as_percent_of_their_mean_size": 35.0}, "RPBE+D3(0) against r²SCAN+rVV10": {"on_each_member's_sign": {"agree": 3, "disagree": 0}, "on_each_pair's_order": {"agree": 2, "disagree": 0, "too_close_to_tell": 1}, "mean_difference": -0.263, "mean_absolute_difference_as_percent_of_the_mean_size": 5.8, "mean_absolute_difference_in_changes_between_members_as_percent_of_their_mean_size": 40.0}}}]}